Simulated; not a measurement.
{"material": "amorphous SiO₂/largely crystalline HfO₂ with an oxide layer of Sc, at 10.9×10¹⁴ cations/cm²", "family": "thinner and thicker dipole layers between amorphous silica and largely crystalline hafnia", "design": {"dopant": "Sc", "codopant": null, "share": 50, "cations": 12}, "added_cations_1e14_per_cm2": {"Sc": 10.88}, "method": "Learned potentials made this structure. NEP89 quenched the two films, and PET-MAD relaxed them, and then, with every mass set to 25 u, melted the middle of the stack at 5000 K, held it at 3200 K for 4.5 ps, cooled it to 1400 K in 9 ps and then to 100 K, and relaxed it. r²SCAN at 500 eV (PAW, Γ point, dipole correction) then relaxed it for up to 12 steps, towards 0.12 eV/Å. Atoms tagged 0 stayed where the potentials put them, and those tagged 2 moved as one body. The undoped stacks' and crystalline oxides' values were calculated beforehand in the DFT code, with the same PAW files. A threshold shift is the vacuum step of a blank, which is the same stack with a layer of HfO₂, less this stack's. The blank's layer has as many cations as this one. What HSE06 adds to the blank is taken from a blank with eight. No cell was tested for whether bonds still join the silica to the hafnia.", "check_against_measurements": "At this dose the method failed its check. With La, Al and Y, mean shifts from the blank were 0.37 V off, where predicting no shift gives 0.29, though the three came out in the measured order. From the stack with no layer, which wasn't the check's zero, they were 0.20 V off. The measured values were interpolated or scaled from other doses, and the other elements and quantities are unchecked at this one. Measured with Sc alone, in other stacks: −0.05 V for a whole film of its oxide, with fixed charge taken out (Adachi et al., ECS Transactions 11(4), 157, 2007).", "limits": "There is no silicon channel, gate metal or fixed charge, and the layer was put at the interface by hand. The potentials have no explicit long-range electrostatics. PET-MAD's energies favour large dipoles more than r²SCAN's do, so it probably exaggerates differences between layers. The slab's free faces can set its gap. The melt's height is fixed by an assumed volume for each oxide, which the added thickness mostly repeats.", "note": "This is one small glass. Its step scatters from glass to glass by 0.6 to 1.2 V, depending on the layer, so only the mean of many is a prediction. A state's shares are as the DFT code divides it among the atoms, and another division would give other shares.", "zero_of_the_shifts": "The blank only adds HfO₂ to HfO₂, which should shift nothing, yet its vacuum step lies 0.41 ± 0.05 V from that of the stack with no layer, for an unknown cause. So the zero of these shifts is unsure by about that much, and those from the blank were mostly more negative than the measured ones. This layer's mean shift is negative from the blank and positive from the stack with no layer, so the calculation doesn't show which way it moves a threshold.", "threshold_shift_of_all_cells_V": {"mean": -0.152, "standard_error": 0.078, "cells": 127, "mean_from_the_stack_with_no_layer": 0.263}, "r2SCAN": {"vacuum_step_hafnia_less_silica_eV": -1.244, "slab_gap_eV": 4.563, "highest_filled_state_shares": {"O": 0.95, "Si": 0.0, "Hf": 0.04, "Sc": 0.0}, "lowest_empty_state_shares": {"O": 0.36, "Si": 0.0, "Hf": 0.33, "Sc": 0.3}, "threshold_shift_V": -0.533, "largest_force_left_eV_per_angstrom": 0.338, "dopants": {"Sc": {"effective_coordination_number": 5.05, "oxygen_bond_angstrom": 2.084, "share_of_its_oxygens_on_Si": 0.41, "share_of_its_oxygens_on_Hf": 0.49}}, "Si_O_Si_bridges": 41, "oxygens_on_one_Si": 14, "O_O_bonds": 0}, "structure_from_the_learned_potentials": {"cell_angstrom": [10.5, 10.5, 30.0], "elements": "O O O Si O O Si Si O O O O O O Si O O Si Si O O O Si O O Si Si Si Si O O O Si Si O O O O O O O O O Si O Si O O O O O O Si Si Si O Si O Si O Si O O Si O Si Si O O O O O O O Hf O O O Hf O O O Hf O O O O Hf Hf Hf O Hf Hf Hf O Hf Hf O Hf O Hf Hf O O O Hf Hf O O O O O Hf O O O Hf O O O Hf Hf O Hf O Hf Hf O O O O O O O O O Hf O O O O O O O Sc O Sc Sc Sc O O O Sc O Sc O O Sc O O Sc Sc O O O O Sc O O Sc O O Sc O", "tags": "001010111011001110000110000011110101011110001100110011000111111100001100212122211211121222112121112111212212211112122212222121111112221122221212111111111111111111111111111111", "positions_angstrom": [[1.993, 1.491, 9.032], [4.124, 2.274, 7.636], [1.869, 10.143, 11.762], [9.264, 4.665, 6.111], [8.836, 8.808, 10.156], [5.684, 2.677, 5.604], [5.023, 8.904, 9.341], [3.76, 4.405, 11.183], [7.374, 0.245, 13.213], [8.797, 4.752, 7.666], [0.73, 8.871, 13.861], [0.35, 6.317, 12.532], [2.145, 7.383, 8.096], [10.11, 0.345, 8.788], [5.951, 6.058, 9.674], [9.747, 8.096, 17.231], [3.528, 3.43, 9.912], [0.971, 0.713, 8.025], [4.201, 2.12, 6.03], [4.209, 0.537, 5.668], [8.827, 8.846, 6.121], [7.419, 9.187, 15.313], [8.722, 10.238, 9.388], [0.707, 1.694, 6.742], [6.186, 9.282, 6.1], [2.077, 8.446, 6.863], [9.853, 7.606, 6.431], [4.667, 9.713, 6.488], [6.545, 10.446, 14.65], [2.987, 7.952, 12.624], [8.122, 4.859, 12.44], [6.523, 4.802, 8.834], [0.854, 7.152, 9.06], [8.919, 3.739, 11.65], [7.365, 2.613, 7.735], [4.894, 5.488, 10.774], [4.688, 10.034, 8.077], [3.706, 9.02, 10.256], [9.102, 6.954, 14.959], [1.268, 8.074, 10.363], [6.87, 1.064, 15.777], [10.065, 7.369, 8.057], [2.804, 2.816, 5.457], [7.881, 3.848, 8.653], [6.27, 9.113, 10.413], [8.477, 0.834, 12.186], [1.689, 9.894, 7.468], [1.978, 3.761, 7.734], [8.732, 2.372, 12.515], [7.232, 6.687, 10.433], [3.549, 8.567, 6.188], [7.71, 10.076, 8.124], [2.486, 8.722, 11.246], [0.796, 5.347, 11.34], [2.926, 2.761, 8.603], [8.186, 3.61, 5.438], [1.425, 3.113, 6.348], [5.255, 7.329, 8.852], [0.903, 10.27, 13.042], [8.191, 0.71, 10.596], [7.55, 8.176, 10.965], [0.039, 3.93, 11.574], [9.826, 10.465, 12.56], [9.904, 6.71, 16.382], [9.304, 6.249, 5.695], [7.235, 2.443, 6.113], [7.643, 9.903, 6.514], [7.726, 0.898, 5.822], [8.459, 3.495, 10.095], [2.396, 5.212, 11.503], [0.268, 4.088, 5.778], [0.856, 7.983, 5.879], [8.222, 4.937, 24.509], [9.374, 8.715, 20.836], [1.678, 3.184, 24.133], [6.674, 3.149, 18.487], [8.22, 1.438, 24.505], [0.206, 10.186, 22.748], [9.593, 8.435, 23.034], [4.054, 1.384, 20.812], [9.515, 5.278, 17.137], [0.204, 3.187, 22.746], [5.42, 8.425, 19.323], [4.055, 10.04, 18.96], [6.729, 4.829, 20.554], [2.929, 10.192, 22.55], [4.091, 8.431, 20.922], [1.678, 10.185, 24.136], [1.679, 6.684, 24.129], [6.929, 6.685, 24.137], [4.013, 4.952, 17.089], [2.655, 3.239, 20.423], [4.345, 8.437, 23.032], [2.629, 10.117, 20.453], [2.973, 8.437, 24.502], [8.006, 10.259, 20.392], [0.014, 8.42, 19.141], [0.972, 6.596, 15.911], [6.925, 3.185, 24.134], [6.828, 8.467, 20.735], [7.908, 3.163, 20.434], [0.01, 5.019, 19.216], [0.53, 1.436, 24.562], [6.462, 6.722, 18.873], [2.973, 4.935, 24.5], [9.592, 1.435, 23.034], [3.014, 3.053, 16.981], [5.781, 8.439, 24.562], [5.454, 3.184, 22.744], [6.75, 1.462, 20.531], [9.321, 1.435, 20.811], [4.1, 1.362, 17.254], [5.265, 1.41, 19.062], [2.931, 6.687, 22.546], [4.06, 3.18, 18.98], [5.457, 6.687, 22.747], [4.34, 1.435, 23.034], [0.532, 4.938, 24.559], [9.353, 6.692, 19.339], [8.18, 10.186, 22.551], [6.928, 10.186, 24.134], [9.59, 4.936, 23.034], [8.223, 8.435, 24.507], [7.779, 6.584, 20.497], [0.532, 8.433, 24.56], [2.65, 6.697, 20.423], [0.083, 1.584, 18.804], [1.498, 9.807, 18.684], [1.453, 3.481, 18.56], [1.538, 1.451, 20.269], [3.931, 6.93, 18.838], [8.179, 6.686, 22.551], [0.207, 6.685, 22.74], [5.78, 4.935, 24.559], [3.406, 8.543, 16.296], [1.483, 4.953, 20.66], [4.344, 4.935, 23.03], [5.779, 1.435, 24.56], [2.926, 3.181, 22.547], [2.971, 1.437, 24.51], [4.021, 4.998, 20.817], [8.177, 3.189, 22.55], [1.519, 8.376, 20.712], [5.459, 10.186, 22.741], [0.278, 1.655, 15.554], [7.024, 4.629, 15.535], [1.524, 6.983, 13.914], [2.881, 2.657, 13.875], [2.894, 10.227, 17.234], [5.752, 6.612, 14.169], [9.284, 1.993, 16.894], [4.013, 3.562, 12.523], [7.619, 6.027, 13.897], [7.894, 8.039, 12.552], [4.981, 4.964, 15.229], [9.357, 10.362, 18.726], [9.36, 3.281, 18.98], [2.789, 6.712, 16.918], [5.067, 9.94, 14.303], [9.711, 10.455, 15.328], [9.047, 8.915, 14.102], [4.373, 8.041, 14.281], [3.292, 6.318, 14.882], [1.329, 6.669, 18.684], [1.471, 1.04, 13.884], [4.185, 3.103, 15.237], [8.322, 10.486, 16.743], [1.647, 3.237, 15.375], [0.519, 5.746, 9.782], [8.036, 3.647, 16.989], [6.603, 10.13, 18.707], [9.274, 4.845, 20.935], [5.218, 5.022, 19.094], [1.435, 1.285, 17.132]]}, "structure_after_r2SCAN": {"cell_angstrom": [10.5, 10.5, 30.0], "elements": "O O O Si O O Si Si O O O O O O Si O O Si Si O O O Si O O Si Si Si Si O O O Si Si O O O O O O O O O Si O Si O O O O O O Si Si Si O Si O Si O Si O O Si O Si Si O O O O O O O Hf O O O Hf O O O Hf O O O O Hf Hf Hf O Hf Hf Hf O Hf Hf O Hf O Hf Hf O O O Hf Hf O O O O O Hf O O O Hf O O O Hf Hf O Hf O Hf Hf O O O O O O O O O Hf O O O O O O O Sc O Sc Sc Sc O O O Sc O Sc O O Sc O O Sc Sc O O O O Sc O O Sc O O Sc O", "tags": "001010111011001110000110000011110101011110001100110011000111111100001100212122211211121222112121112111212212211112122212222121111112221122221212111111111111111111111111111111", "positions_angstrom": [[1.993, 1.491, 9.032], [4.124, 2.274, 7.636], [1.734, 10.34, 11.548], [9.264, 4.665, 6.111], [8.758, 8.91, 10.169], [5.684, 2.677, 5.604], [4.959, 8.925, 9.294], [3.854, 4.422, 11.145], [7.174, 0.336, 12.906], [8.797, 4.752, 7.666], [0.575, 9.184, 13.713], [0.313, 6.412, 12.331], [2.145, 7.383, 8.096], [10.11, 0.345, 8.788], [5.91, 6.125, 9.564], [9.492, 8.505, 16.791], [3.528, 3.427, 9.916], [0.971, 0.713, 8.025], [4.201, 2.12, 6.03], [4.209, 0.537, 5.668], [8.827, 8.846, 6.121], [7.112, 9.51, 15.097], [8.698, 10.313, 9.364], [0.707, 1.694, 6.742], [6.186, 9.282, 6.1], [2.077, 8.446, 6.863], [9.853, 7.606, 6.431], [4.667, 9.713, 6.488], [6.26, 10.72, 14.311], [2.788, 8.133, 12.448], [8.067, 5.041, 12.317], [6.518, 4.812, 8.838], [0.854, 7.152, 9.06], [8.844, 3.854, 11.64], [7.365, 2.613, 7.735], [4.717, 5.669, 10.588], [4.688, 10.034, 8.077], [3.591, 9.034, 10.124], [8.89, 7.234, 14.632], [1.1, 8.207, 10.27], [6.556, 1.442, 15.326], [10.065, 7.369, 8.057], [2.804, 2.816, 5.457], [7.881, 3.848, 8.653], [6.157, 9.179, 10.382], [8.324, 1.009, 12.012], [1.689, 9.894, 7.468], [1.978, 3.761, 7.734], [8.548, 2.511, 12.514], [7.16, 6.768, 10.365], [3.549, 8.567, 6.188], [7.71, 10.076, 8.124], [2.331, 8.898, 11.087], [0.81, 5.292, 11.332], [2.926, 2.761, 8.603], [8.186, 3.61, 5.438], [1.425, 3.113, 6.348], [5.261, 7.396, 8.72], [0.756, 10.53, 12.817], [8.093, 0.894, 10.421], [7.442, 8.269, 10.894], [-0.019, 3.931, 11.626], [9.682, 10.654, 12.321], [9.655, 7.063, 16.061], [9.304, 6.249, 5.695], [7.235, 2.443, 6.113], [7.643, 9.903, 6.514], [7.726, 0.898, 5.822], [8.502, 3.549, 10.074], [2.34, 4.854, 11.746], [0.268, 4.088, 5.778], [0.856, 7.983, 5.879], [7.77, 5.415, 24.066], [8.944, 9.171, 20.408], [1.226, 3.662, 23.69], [6.277, 3.552, 18.08], [7.768, 1.916, 24.062], [-0.245, 10.663, 22.305], [9.141, 8.912, 22.591], [3.626, 1.85, 20.393], [9.188, 5.671, 16.805], [-0.247, 3.664, 22.303], [5.039, 8.894, 18.863], [3.713, 10.521, 18.531], [6.311, 5.305, 20.098], [2.478, 10.67, 22.107], [3.677, 8.9, 20.467], [1.227, 10.663, 23.692], [1.227, 7.162, 23.686], [6.478, 7.163, 23.694], [3.73, 5.328, 16.736], [2.234, 3.684, 19.998], [3.893, 8.915, 22.588], [2.248, 10.569, 19.996], [2.521, 8.915, 24.058], [7.613, 10.728, 19.956], [-0.349, 8.893, 18.727], [0.724, 6.879, 15.651], [6.474, 3.662, 23.691], [6.403, 8.941, 20.289], [7.464, 3.616, 20.01], [-0.393, 5.484, 18.84], [0.078, 1.914, 24.118], [6.089, 7.195, 18.405], [2.521, 5.412, 24.057], [9.141, 1.913, 22.591], [2.597, 3.453, 16.567], [5.33, 8.917, 24.119], [5.003, 3.662, 22.3], [6.323, 1.906, 20.127], [8.891, 1.917, 20.377], [3.741, 1.799, 16.824], [4.866, 1.88, 18.642], [2.48, 7.165, 22.102], [3.637, 3.606, 18.566], [5.006, 7.165, 22.304], [3.888, 1.912, 22.591], [0.08, 5.416, 24.116], [8.967, 7.179, 18.913], [7.729, 10.663, 22.107], [6.476, 10.663, 23.691], [9.139, 5.414, 22.591], [7.771, 8.913, 24.064], [7.374, 7.064, 20.042], [0.08, 8.91, 24.117], [2.236, 7.154, 20.015], [-0.317, 2.098, 18.35], [1.203, 10.172, 18.203], [1.018, 3.943, 18.168], [1.132, 1.878, 19.797], [3.572, 7.343, 18.458], [7.728, 7.163, 22.108], [-0.245, 7.162, 22.297], [5.329, 5.413, 24.115], [3.19, 8.898, 15.985], [1.066, 5.404, 20.285], [3.892, 5.413, 22.586], [5.327, 1.912, 24.117], [2.474, 3.659, 22.104], [2.52, 1.915, 24.066], [3.596, 5.451, 20.383], [7.725, 3.667, 22.107], [1.098, 8.849, 20.305], [5.007, 10.664, 22.298], [-0.075, 2.088, 15.103], [6.729, 5.001, 15.198], [1.32, 7.275, 13.726], [2.526, 3.163, 13.421], [2.566, 10.648, 16.772], [5.486, 6.894, 13.797], [8.956, 2.436, 16.492], [4.346, 3.73, 12.484], [7.379, 6.329, 13.613], [7.735, 8.166, 12.471], [4.704, 5.261, 14.827], [9.034, 10.809, 18.319], [8.924, 3.755, 18.57], [2.532, 7.083, 16.615], [4.797, 10.233, 13.938], [9.392, 10.862, 15.009], [8.827, 9.223, 13.96], [4.162, 8.344, 14.035], [3.059, 6.636, 14.617], [0.962, 7.104, 18.314], [1.262, 1.375, 13.574], [3.73, 3.498, 14.888], [7.953, 10.939, 16.409], [1.238, 3.689, 14.908], [0.749, 5.703, 9.766], [7.71, 4.052, 16.654], [6.278, 10.597, 18.246], [8.829, 5.326, 20.503], [4.798, 5.483, 18.659], [1.088, 1.765, 16.718]]}, "run_times": ["melt and quench of 2 cells with the learned potential PET-MAD, 64 runs (174 atoms): 2,165 to 7,647 s each on 4 vCPUs (AMD EPYC, Intel Xeon).", "r²SCAN relaxation, 128 runs (174 atoms): 92 to 1,336 s each on 16 vCPUs (AMD EPYC, Intel Xeon).", "HSE06 single point, 4 runs (174 atoms): 486 to 856 s each on 16 vCPUs (AMD EPYC, Intel Xeon)."]}